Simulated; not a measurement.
{"formula": "BaCaNi", "space_group": "C2/m", "property": "Bader charges", "method": {"name": "r²SCAN+rVV10, with Bader's analysis of the density", "program": "our DFT code", "known_error": "In our tests on over 100 crystals, our DFT code's and VASP's mean charges of an element differed by 0.01 e in the median, and by about 0.3 e at most, in perchlorates, where our DFT code's match a calculation with all the electrons."}, "notes": ["A Bader charge is not an oxidation state: in a salt it's usually smaller, and in an alloy it also counts how the atoms share the space.", "Our own script averages the atoms' charges, and gives any maximum of the density on a bond between two like atoms of a non-metal or metalloid to those atoms."], "caution": "Some of these results are doubtful; see the notes after them.", "values": {"mean_charges_e": null}, "structure": {"cell": {"a": 16.185, "b": 4.118, "c": 6.287, "beta": 100.5}, "sites": [["Ba", "4i", 0.0886, 0, 0.2917], ["Ca", "4i", 0.3236, 0, 0.185], ["Ni", "4i", 0.2603, 0, 0.592]], "relaxed_in": "r²SCAN+rVV10", "starting_structure": "a calculated one from the Alexandria database"}, "ground_state": {"method": "r²SCAN+rVV10", "program": "our DFT code", "energy_above_hull_meV_per_atom": 59, "magnetic_order": "none"}, "notes_on_the_results": {"notes": ["A run for this analysis departs from the ground state's: a moment differs by 0.17 μB. So one of the two isn't converged, or they are in different states. For that reason its figures, which follow, don't count as the crystal's values.", "Bader charges, in e, as each element's mean: Ba +0.72, Ca +0.77 and Ni −1.49.", "The atoms' regions have mean volumes, in Å³, of: Ba 41.1, Ca 30.0 and Ni 32.0.", "The remaining notes are on the crystal's structure and ground state.", "No moments are counted, by the atomic spheres and the net moment, but the run that gives the ground state's energy is spin-polarised, which the real crystal may not be. Its spin density's absolute value adds up to 0.23 μB per atom. Other results here may be for a state without spin."]}, "run_times": {"this_property": ["Our DFT code, r²SCAN+rVV10 single point with Bader charges (6 atoms, 540 k-points, spin-polarised): 9.9 min on 16 vCPUs (Intel Xeon)."]}}